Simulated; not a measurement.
{"formula": "BiIr2O6", "space_group": "P-31m", "property": "Mössbauer parameters", "of": {"nucleus": "193Ir"}, "method": {"name": "r²SCAN", "program": "dft", "known_error": "These runs use the DFT code's usual PAW data, as the ground state did."}, "notes": ["The hyperfine field rests on the calculated magnetic order, leaves out its orbital and dipolar parts, which can be as large, and isn't given as a value. It has hardly been tested at this nucleus, and may be several times off.", "Spin–orbit coupling is left out, which can move the gradients at and beside Bi and Ir. In our tests it moved some heavy elements' by next to nothing, and Bi's in Bi₂Se₃ by over half.", "The gradients are those of the magnetic state, whose order, uneven filling of the orbitals or slight distortion can give a site a gradient or an asymmetry that the structure's symmetry forbids.", "The gradient at Ir depends on how its open d shell is filled, which spin–orbit coupling, left out here, can change. In our tests on four salts of Fe with nearly degenerate d orbitals, the splittings were mostly 1.6 to 3 times too large.", "The remaining notes are on the crystal's structure and ground state.", "With spin–orbit coupling a gap in r²SCAN is usually too narrow, so it needn't be nearer the real one than the gap without.", "The magnetic orders were compared without spin–orbit coupling, which is strong on Ir, and can change which is lowest.", "r²SCAN can choose the wrong magnetic order, or give one to a crystal that really has none."], "caution": "The crystal's structure or ground state is in some doubt; see the notes after the results.", "values": {"sites": {"Ir": {"isomer_shift_mm_per_s": -0.67, "quadrupole_splitting_mm_per_s": 1.03, "Vzz_1e21_V_per_m2": 6.69, "asymmetry": 0, "Vzz_axis": "along c", "contact_hyperfine_field_T": null}}}, "structure": {"cell": {"a": 5.269, "c": 4.805}, "sites": [["Bi", "1a", 0, 0, 0], ["Ir", "2d", "1/3", "2/3", 0.5], ["O", "6k", 0.3668, 0, 0.2805]], "relaxed_in": "r²SCAN", "starting_structure": "a calculated one from the Alexandria database"}, "ground_state": {"method": "r²SCAN", "program": "dft", "energy_above_hull_meV_per_atom": 66, "magnetic_order": "antiferromagnetic"}, "notes_on_the_results": {"notes": ["The parameters are for atoms at rest. Velocities are for the γ ray of 73 keV. The splitting has the sign of eQVzz, for the ground level's tabulated quadrupole moment Q of +751 mb (Stone, IAEA, INDC(NDS)-0833, 2021).", "At Ir the calculation gives a contact hyperfine field of size 12.7 T.", "By Löwdin's projections in the DFT code, Ir's d orbitals hold 6.93 electrons, and dxy + dx²−y² − (dxz + dyz)/2 − dz² is −0.05, with z along the axis of Vzz. These counts move charge from anions to cations, so they compare only between sites with like neighbours, and to about 0.03 electron. A positive imbalance makes Vzz more positive, but uneven p orbitals, which aren't counted, often outweigh it.", "The isomer shift is against Ir metal, from the density at the nucleus by a straight line that is fitted to the measured shifts of 7 sites. So few sites make the known error itself unsure, and five of them are complex ions, which we calculated in salts of our own choice.", "The remaining notes are on the crystal's structure and ground state.", "Without a U, the gap in r²SCAN of a compound with moments on an open d shell can be several times too narrow."]}, "run_times": {"this_property": ["r²SCAN single point with electric field gradients (18 atoms, 600 k-points, spin-polarised): 57 s on 4 vCPUs (Intel Xeon).", "r²SCAN single point (18 atoms, 600 k-points, spin-polarised): 20 s on 16 vCPUs (AMD EPYC).", "Together these used 9.1 vCPU-minutes."]}}